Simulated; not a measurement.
{"formula": "Cs4AuSF", "space_group": "I4mm", "property": "Bader charges", "method": {"name": "r²SCAN+rVV10, with Bader's analysis of the density", "program": "our DFT code", "known_error": "In our tests on over 100 crystals, our DFT code's and VASP's mean charges of an element differed by 0.01 e in the median, and by about 0.3 e at most, in perchlorates, where our DFT code's match a calculation with all the electrons."}, "notes": ["A Bader charge is not an oxidation state: in a salt it's usually smaller, and in an alloy it also counts how the atoms share the space.", "Our own script averages the atoms' charges, and gives any maximum of the density on a bond between two like atoms of a non-metal or metalloid to those atoms.", "The values leave out spin–orbit coupling.", "The remaining notes are on the crystal's structure and ground state.", "In our tests on compounds of Rh, Ir, Pd, Pt or Au with oxygen or a halogen, the gap in r²SCAN+rVV10 was typically 30 to 50% narrower than HSE06's, which may itself be too wide."], "values": {"mean_charges_e": {"Cs": 0.79, "Au": -0.8, "S": -1.49, "F": -0.88}, "mean_basin_volumes_Å3": {"Cs": 37.9, "Au": 50.3, "S": 46.0, "F": 15.9}}, "structure": {"cell": {"a": 5.408, "c": 18.303}, "sites": [["Cs", "2a", 0, 0, 0], ["Cs", "2a", 0, 0, 0.3542], ["Cs", "4b", 0, 0.5, 0.1606], ["Au", "2a", 0, 0, 0.807], ["S", "2a", 0, 0, 0.5389], ["F", "2a", 0, 0, 0.1965]], "relaxed_in": "r²SCAN+rVV10", "starting_structure": "a calculated one from the Alexandria database"}, "ground_state": {"method": "r²SCAN+rVV10", "program": "our DFT code", "energy_above_hull_meV_per_atom": 50, "magnetic_order": "none"}, "run_times": {"this_property": ["Our DFT code, r²SCAN+rVV10 single point with Bader charges (7 atoms, 147 k-points): 29 s on 4 vCPUs (Intel Xeon)."]}}